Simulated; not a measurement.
{"formula": "WSi2O6", "space_group": "C2/c", "property": "magnetic ground state among collinear orders", "method": {"name": "r²SCAN+U (U = 3 eV on W)", "program": "dft", "known_error": "On oxides and halides with a U in our tests, it told rightly whether a magnet has a net moment or is an antiferromagnet in 158 of 184, missed measured ordered moments by 0.3 μB on average, and gave an order to 10 of 11 that really have none. Its competing phases and elements may have used one too. Put on one zero, their energies agreed within 0.13 meV per atom in nine of ten, but about one magnetic run in fifty ended in another state."}, "notes": ["The moments are spins alone, and a site's is that within a sphere whose radius is about 0.4 of its atom's shortest bond. That holds only a third to three quarters of a 4d or 5d ion's spin.", "A label such as O2 counts that element's sites, in the structure's order.", "The values with spin–orbit coupling rest on a further run, with no atom moved and the spins started along c. All the others leave it out.", "The gap in r²SCAN+U may be too narrow, but a U on Mo or W can also open a gap in a crystal that is really a metal.", "The magnetic orders were compared without spin–orbit coupling, which is strong on W, and can change which is lowest."], "caution": "Some of these results are doubtful; see the notes after them.", "structure": {"cell": {"a": 9.724, "b": 9.093, "c": 5.373, "beta": 110.65}, "sites": [["W", "4e", 0, 0.1061, 0.25], ["Si", "8f", 0.1933, 0.4187, 0.2457], ["O", "8f", 0.1237, 0.0641, 0.6352], ["O", "8f", 0.1397, 0.2516, 0.2082], ["O", "8f", 0.1387, 0.4977, 0.4636]], "relaxed_in": "r²SCAN+U (U = 3 eV on W)", "starting_structure": "a calculated one from the Alexandria database"}, "values": {"magnetic_order": "ferromagnetic", "kind_of_order_is_decided_in_this_method": false, "net_moment_μB_per_formula_unit": 2.0, "magnetisation_T": 0.21, "site_moments_μB": {"W": 0.91, "O2": 0.04}, "with_spin_orbit": {"sizes_of_spin_moments_μB": {"W": 0.89}, "net_spin_moment_μB_per_formula_unit": 1.96}, "without_it_on_the_same_k_points": {"sizes_of_spin_moments_μB": {"W": 0.91}, "net_spin_moment_μB_per_formula_unit": 2.0}, "list_of_orders": [{"order": "parallel spins", "energy_meV_per_magnetic_atom": 0}, {"order": "spins opposed in none of the W–W pairs at 3.31 Å and half at 5.34 Å", "energy_meV_per_magnetic_atom": 0.4}, {"order": "spins opposed in none of the W–W pairs at 3.31 Å and all at 5.34 Å", "energy_meV_per_magnetic_atom": 0.8}, {"order": "spins opposed in 1/4 of the W–W pairs at 3.31 Å and 1/4 at 5.34 Å", "energy_meV_per_magnetic_atom": 1.7}, {"order": "spins opposed in all of the W–W pairs at 3.31 Å and none at 5.34 Å", "energy_meV_per_magnetic_atom": 5.7}]}, "ground_state": {"method": "r²SCAN+U", "program": "dft", "energy_above_hull_meV_per_atom": 84}, "notes_on_the_results": {"notes": ["A second start reached a lower form with another magnetic state, so the kind of order isn't decided.", "By their coarse meshes of k-points, the list's energies can be several meV off.", "Started from a learned potential's guess instead, DFT relaxes the crystal into another form, with space group C2/c and 11.99 Å³ per atom, which is 10 meV per atom lower. That form is antiferromagnetic, with moments of up to 0.87 μB within atomic spheres.", "One compound that might be among its lowest competing phases, W₈O₂₁ (from the Materials Project, space group Pbam, with 116 atoms in its primitive cell), went uncalculated, so the energy above the hull may be too low.", "Another structure of this formula, one from the Materials Project in space group C2/c too, with much the same sites but 3% smaller in volume, lies 10 meV per atom below the crystal.", "The magnetic order is undecided, since the lowest states are too close to rank with confidence. One of them has opposed spins and no net moment, and the values are for another.", "This is the lowest state found from 12 collinear starts. The list's distances and energies, per W, are from rougher runs with fewer k-points, on the structure relaxed from parallel spins. With the full k-points, and relaxed only where that promised a gain, the best other state lies 0.4 meV per W higher. The gap depends on the order: in r²SCAN+U and on the same k-points, another state, with opposed spins and no net moment, has a gap that is 0.06 eV wider. In the rougher runs, an opposed order at +1.7 meV per W has a gap in r²SCAN+U that is 0.12 eV wider than parallel spins'. The list leaves out further states, from +3.0 up.", "The electrons with a U may settle in several states, and this is the lowest that a search found in this cell.", "A U works against bonds between atoms of Mo or W, and favours moments in their place: in our tests with r²SCAN, it removed the pairs of MoO₂'s measured structure, and took the real La₂Mo₂O₇ from 9 to 67 meV per atom above the hull. Here such atoms have moments and lie near enough to bond, so those moments, the structure and any gap may be false, and the crystal may seem more stable than it is."]}}